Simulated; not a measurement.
{"formula": "ZrH2I2Br2", "space_group": "C2/m", "property": "orbital make-up of the electronic states", "method": {"name": "r²SCAN+rVV10, with Löwdin's projections of the states", "program": "our DFT code", "known_error": "In our tests on 61 crystals, our DFT code and VASP agreed within 0.05 eV on a centre and 1 point on a share nine times in ten, but another choice of orbitals often changes a share by 10 to 60% of itself, and typically moves a centre by 0.1 eV, or by 0.3 for an early metal's d and 0.7 for a metal's p."}, "notes": ["Our DFT code projects the states on free atoms' orbitals, made orthogonal by Löwdin's method, and our own script averages over energy, so counts and shares are approximate.", "A shell's centre is the mean energy of the middle 80% of its filled states, over all its element's atoms, and its marks are the means around their 10% and 90% points. Its count includes its share of the bonds, so a formally empty shell has one too.", "Energies are from the valence-band top, and states are counted down to −12 eV, or −17 for Zr 4d, I 5p and Br 4p. A shell may have gaps between its marks, so its centre is a mean and needn't be a level. Weight in a distant band can pull a mark far out, and the centre too.", "The shares of the highest filled and the lowest empty state are means over any states that are degenerate with them. Those within 0.3 eV can differ, since a flatter band nearby can outweigh that state.", "The rest of the states lies in shells that aren't named, such as most elements' outer s, or in no orbital, as between the atoms. Most metals' empty p shells aren't projected on, so their neighbours' counts and shares take in part of that weight.", "These states are calculated without spin–orbit coupling, which would split Br 4p and I 5p.", "The remaining notes are on the crystal's structure and ground state.", "The gap of a halide in r²SCAN+rVV10 is typically 25 to 35% too narrow, by our tests.", "With spin–orbit coupling a gap in r²SCAN+rVV10 is usually too narrow, so it needn't be nearer the real one than the gap without."], "values": {"filled_shells": {"Zr 4d": {"electrons_per_atom": 2.6, "centre_eV": null, "lower_mark_eV": null, "upper_mark_eV": -1.3}, "H 1s": {"electrons_per_atom": 1.0, "centre_eV": -4.29, "lower_mark_eV": -4.4, "upper_mark_eV": -3.2}, "I 5p": {"electrons_per_atom": 5.2, "centre_eV": -1.75, "lower_mark_eV": -3.1, "upper_mark_eV": -0.2}, "Br 4p": {"electrons_per_atom": 5.3, "centre_eV": -1.42, "lower_mark_eV": -2.9, "upper_mark_eV": -0.3}}, "shares_within_0.3_eV_of_the_valence_band_top_percent": {"I 5p": 52, "Br 4p": 46, "Zr 4d": 1, "the rest": 1}, "shares_within_0.3_eV_of_the_conduction_band_bottom_percent": {"Zr 4d": 84, "I 5p": 11, "Br 4p": 1, "the rest": 5}, "shares_of_the_highest_filled_state_percent": {"I 5p": 53, "Br 4p": 46}, "shares_of_the_lowest_empty_state_percent": {"Zr 4d": 87, "I 5p": 7, "the rest": 6}}, "structure": {"cell": {"a": 13.634, "b": 4.095, "c": 9.535, "beta": 131.55}, "sites": [["Zr", "2a", 0, 0, 0], ["H", "4i", 0.0349, 0, 0.5215], ["I", "4i", 0.432, 0, 0.142], ["Br", "4i", 0.2341, 0, 0.3113]], "relaxed_in": "r²SCAN+rVV10", "starting_structure": "a calculated one from the Alexandria database"}, "ground_state": {"method": "r²SCAN+rVV10", "program": "our DFT code", "energy_above_hull_meV_per_atom": 47, "magnetic_order": "none"}, "notes_on_the_results": {"notes": ["Part of Zr 4d lies far down, among the s bands, which pull its lower mark down to −8.1 eV, and can pull its centre too, which comes out at −2.48 eV, so neither is given as a value."]}, "run_times": {"this_property": ["Our DFT code, r²SCAN+rVV10 single point with density of states (7 atoms, 7×7×7 k-mesh, 15×15×15 k-mesh for the density of states): 49 s on 16 vCPUs (Intel Xeon)."]}}